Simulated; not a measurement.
{"formula": "Tm2ZnS4", "space_group": "Pnma", "property": "relaxed structure and ground state", "method": {"name": "BLYP", "program": "our DFT code", "in_general": "The crystal is relaxed with density functional theory in our DFT code, a plane-wave PAW code, using BLYP, a GGA functional, with spin. DFT starts from a learned potential's guess (PET-MAD or PET-OMat) where that lies near the starting structure, and from the starting structure too where the guess goes far. A few collinear magnetic orders are tried wherever a moment survives, and the relaxation keeps the starting symmetry unless such an order lowers it. All this is at 0 K, for perfectly ordered crystals, without zero-point energy, spin–orbit coupling, a Hubbard U or long-range dispersion forces.", "caveats": ["Tm's empty 4f level may really lie below the conduction band, and narrow the gap.", "Holding 4f in the core can leave false steps in formation energy against La and Lu, which keep it in the valence. We haven't measured them in BLYP. A frozen 4f shell overstates the lanthanides' contraction. In our r²SCAN tests against measured cells, insulators' volumes were typically 2% too large with Pr or Nd and 1 to 2% too small with Dy to Tm, against 0.5% too large with Y, La or Lu.", "Our PAW files hold the 4f electrons of Tm in the core, as those of a trivalent ion, so its 4f moments and levels are left out unless a method treats that shell by name."]}, "notes": ["Tm is calculated as trivalent, with its 4f electrons held in the core, so their moment and levels are left out. Its PAW file is pslibrary's, regenerated by Quantum ESPRESSO 7.5's atomic code with an added f projector that was set by agreement with VASP.", "Holding 4f in the core can leave false steps in formation energy against La and Lu, which keep it in the valence. We haven't measured them in BLYP. A frozen 4f shell overstates the lanthanides' contraction. In our r²SCAN tests against measured cells, insulators' volumes were typically 2% too large with Pr or Nd and 1 to 2% too small with Dy to Tm, against 0.5% too large with Y, La or Lu. Tm's empty 4f level may really lie below the conduction band, and narrow the gap."], "structure": {"cell": {"a": 13.601, "b": 7.903, "c": 6.387}, "sites": [["Tm", "4a", 0, 0, 0], ["Tm", "4c", 0.2336, 0.25, 0.4977], ["Zn", "4c", 0.4083, 0.25, 0.9168], ["S", "4c", 0.0703, 0.25, 0.7452], ["S", "4c", 0.4092, 0.25, 0.2812], ["S", "8d", 0.1675, 0.5124, 0.2442]], "relaxed_in": "BLYP", "starting_structure": "a measured one from the Crystallography Open Database", "before_relaxation": {"space_group": "Pnma", "cell": {"a": 13.308, "b": 7.769, "c": 6.285}, "sites": [["Tm", "4a", 0, 0, 0], ["Tm", "4c", 0.2335, 0.25, 0.4944], ["Zn", "4c", 0.4074, 0.25, 0.9141], ["S", "4c", 0.0703, 0.25, 0.745], ["S", "4c", 0.41, 0.25, 0.279], ["S", "8d", 0.1682, 0.5129, 0.2421]]}}, "values": {"volume_Å3_per_atom": 24.52, "density_g_per_cm3": 5.14, "formation_energy_eV_per_atom": -1.802, "band_gap_eV": 2.46, "least_direct_gap_eV": 2.46, "magnetic_order_without_4f_moments": "none"}, "measured": ["Measured at an unlisted temperature: a = 13.308 Å, b = 7.769 Å and c = 6.285 Å (Lemoine et al., Acta Crystallographica C, 1990; COD 9007748). The relaxed volume is 5.7% larger. In the measured cell, the relaxed fractional coordinates put every atom within 0.03 Å of its measured place."], "notes_on_the_results": {"notes": ["Relaxed Tm₂ZnS₄: space group Pnma, 28 atoms in the primitive cell, 24.52 Å³ per atom, 5.14 g/cm³", "Neighbours: Tm1 has 6 S (2 at 2.72, 2 at 2.73 and 2 at 2.76 Å) [TmS₆ octahedron, angles 84 to 96°]. Tm2 has 6 S at 2.73 to 2.80 Å [TmS₆ octahedron, angles 82 to 96°]. Zn has 4 S (1 at 2.33, 2 at 2.41 and 1 at 2.43 Å) [ZnS₄ tetrahedron, angles 101 to 117°]. S1 has 1 Zn at 2.43 Å and 3 Tm at 2.73 Å. S2 has 1 Zn at 2.33 Å and 3 Tm (2 at 2.72 and 1 at 2.76 Å). S3 has 1 Zn at 2.41 Å and 3 Tm (1 at 2.76, 1 at 2.78 and 1 at 2.80 Å). The shortest Tm–Zn distance is 3.54 Å and Tm–Tm 3.95 Å.", "Formation energy: −1.802 eV per atom, from hcp Tm (space group P6_3/mmc), hcp Zn (space group P6_3/mmc) and orthorhombic S₈ (space group Fddd).", "Magnetism: no moments survive from a start with parallel spins. Tm's 4f moment is left out, since its 4f electrons are held in the core.", "Band gap (BLYP): 2.46 eV, direct, at Γ."]}, "run_times": {"this_calculation": ["The learned potential PET-OMat, first guess at the structure, which DFT may not use (28 atoms): 7 s on 4 vCPUs (Intel Xeon).", "Our DFT code, BLYP single point, 2 runs (28 atoms): 49 s (60 k-points) and 60 s (18 k-points, spin-polarised) on 4 vCPUs (Intel Xeon).", "Our DFT code, BLYP relaxation (28 atoms, 18 k-points, 9 steps): 67 s on 16 vCPUs (AMD EPYC).", "Our DFT code, BLYP single point with band energies (28 atoms, 18 k-points, bands at 36 k-points): 13 s on 16 vCPUs (AMD EPYC).", "Our DFT code, BLYP single point with band energies (28 atoms, 18 k-points, bands at 4 k-points): 39 s on 4 vCPUs (Intel Xeon).", "Together these used 32 vCPU-minutes."]}}